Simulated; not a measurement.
{"what": "the Si 2p and O 1s XPS lines at a defect", "defect": "a vacancy of O", "place": "0.2 Å into the Si₀.₇₅Ge₀.₂₅ from interface 2, strained Si₀.₇₅Ge₀.₂₅(001) under SiO₂", "stack": "SiO₂ on strained Si₀.₇₅Ge₀.₂₅(001)", "series": ["XPS lines: the O vacancy in a stack of SiO₂ on strained Si₀.₇₅Ge₀.₂₅(001), by its depth at interface 2, strained Si₀.₇₅Ge₀.₂₅(001) under SiO₂"], "model": "The clean cell has 208 atoms and is 10.9 × 10.9 Å in the plane. It repeats 18 Å of Si₀.₇₅Ge₀.₂₅ and 12 Å of amorphous SiO₂, with no vacuum. In the plane the Si₀.₇₅Ge₀.₂₅ has r²SCAN's lattice constant of Si (a = 5.444 Å). The alloy is ordered, but its atoms that bond to the film's anions are all Si, and so are those that bear H. Its band edges are those of a 16-atom cell of another order, which in r²SCAN lay within 0.06 eV (about 10% of the gap) of the mean of six random 64-atom ones. The film is one small, fully bonded network of about 2.2 g/cm³, which stands in for the glass. The channel's atoms with one, two and three bonds to O number 2, 5 and 2 at interface 1, and 2, 5 and 0 at interface 2. The cell has the bonds of a model of SiO₂ on Si(001). That is one of 48 networks that were annealed by switching bonds under a model of springs, with six H atoms on chosen sorts of site. The learned potential PET-MAD relaxed the lowest, and r²SCAN chose among eight for a low energy, a clean gap, a small field in the channel and a usual density. The cell was aged until 47 anneals and pushes with PET-MAD proposed nothing that r²SCAN put 0.01 eV lower. r²SCAN then relaxed its atoms and its period. A real interface has many local structures, and this is only one. The disorder of so small a cell leaves a built-in field of about 0.5 V/nm in the film, in HSE06, which shifts its levels with depth. The alloy's order has two planes of pure Si and two of half Ge in turn, which a trend with depth will follow. The three planes beside interface 2 have no Ge.", "method": "XPS binding energies by ΔSCF in VASP 6.6.1, with plane waves to 420 eV and PAW potentials, in the screened hybrid HSE06, the meta-GGA r²SCAN and the GGA PBEsol, each self-consistent. A binding energy is the total energy with one core electron taken from one atom, less the ground state's, with the atoms held. The valence electrons relax about the hole. The hole is spherical and has no spin, and the other core electrons are frozen, so there are no multiplets, spin–orbit splittings, satellites or widths. The structures were relaxed beforehand in our DFT code's HSE06. The runs have the one k-point (¼, ¼, ¼). The electron leaves the cell, and the hole's periodic images are removed by this study's own solution of Komsa and Pasquarello's model, with the layers' calculated optical permittivities. That leaves a lone hole at its nearest interface, with the thick layer on each side going on for ever, and with any layer of under 8.5 Å between them as it is. No layer has free carriers. The defect has the lowest form that a search found near its site, from starts that were built by rule or proposed by learned potentials. It's named as it was built, and its bonds show what it became. Only a few of the added and near atoms have a hole. Most near ones were picked for a bond to an added atom or for the largest change of their potential in our DFT code, so they aren't typical. Each charge has the spin that a search for lower electronic states found in our DFT code, and keeps it with the hole. Of the charges that stayed at the defect, those given are up to three that HSE06 has lowest as the Fermi level crosses the gap of Si₀.₇₅Ge₀.₂₅, with the one at its top, and the neutral one of a bare O vacancy. None under −4 was tried, and those over +4 only for some impurities and added protons. The defect's own images are removed by that model too, with static permittivities, and its cell is lined up with the clean stack at the far atoms. The PAW files are Ge_d_GW, H, O and Si_GW. VASP's warning from BRMIX comes once, as a charged cell's run starts from neutral atoms' densities, and is harmless there. Where mixing didn't settle, a run went on by direct minimisation, and any error from FEXCP is that first try's.", "known_errors": "Against measurements, this study's HSE06 values (r²SCAN's at metals) were off on average by 0.32 eV (28.4%) in 55 shifts of atoms at interfaces or defects (with the right sign in 50 of the 51 of 0.3 eV or more), 0.33 eV (12.1%) in 16 shifts between layers (with the right sign in 16 of the 16 of 0.3 eV or more) and 0.42 eV (42% of a typical shift of 1 eV) in 38 lines counted from another element's or from a metal's Fermi level. Our marks are 25% with nine right signs in ten for each of the first two groups, and 0.5 eV for the third. By those, the first misses. Without GeO₂'s values, whose miss led us to change Ge's PAW file, the first group was 0.29 eV (26.6%) off, and the first misses. 49 more measured values have no calculated one. A measured peak's assignment to a bonding is itself often inferred, and some were measured on another shell, as Ga's and Ge's 3d. Of the shifts in the first two groups, Si's 36 were 0.20 eV (10.8%) off; O's 12 were 0.50 eV (32.1%) off. As a test of the frozen core, HSE06's shifts between gas molecules were set against all-electron ΔSCF in PySCF: Si 2p was, on average over 5 shifts, 0.26 eV (12%) too large; O 1s was, on average over 15 shifts, 0.02 eV (1%) off. In r²SCAN, a cell of twice the area moved six shifts in three clean stacks by up to 0.04 eV (4% of a shift of 1 eV), and a 4 × 4 mesh of k-points by up to 0.01. A shift between two layers includes this model's interface dipole. Its error can only be judged from the band offsets, which have the functional's own error too. Over this study's defects the size checks average 0.02, 0.03 and 0.07 eV at charges 0, ±1 and ±2 (about 9, 3 and 6% of the initial-state changes), though far-reaching forms have none. At ±3 and ±4, where few have one, the correction for the defect's images averages 0.4 eV (25%). No higher charge has one, so those are the least sure. ", "conventions": "A shift is positive where the binding energy is higher, and counts from a layer's mean line in the clean stack: Si 2p from that of the Si₀.₇₅Ge₀.₂₅ and O 1s from that of the amorphous SiO₂. A mean line is that of the layer's regular inner atoms, with their mean initial state and the mean screening of up to three of them. A shift's initial-state part is that of the core's Kohn–Sham level in the ground state, and its final-state part is the rest, which comes from how the hole is screened. Each binding energy is calculated as a difference from the same line in a gas, and put on an absolute scale by the measured Si 2p at 107.3 eV in SiH₄ (as given in Ozaki, arXiv:1607.05544, 2016) and O 1s at 539.9 eV in H₂O (as given in Huang, J. Chem. Theory Comput., 20, 7990, 2024). A shift uses no measured value. The valence edge of Si₀.₇₅Ge₀.₂₅ is its bulk's, at the layer's middle in the clean stack, in each functional's own bands, and a crystal's includes spin–orbit coupling. Its distance from this cell's last filled level is our DFT code's, with r²SCAN's for PBEsol. A measurement from the Fermi level is higher by that level's height over the edge. An IAO charge is an atom's charge in our DFT code's intrinsic atomic orbitals, in HSE06, without the hole. Atoms keep their numbers in the clean stack. A depth counts from the plane that divides two layers, which an interface's own atoms can lie on either side of. Both interfaces are strained Si₀.₇₅Ge₀.₂₅(001) under SiO₂. Added atoms follow the last. A change is an atom's binding energy with the defect, less its own in the clean stack. Places in Å count from the defect's centre, with z across the layers. A size check is what a cell of twice the area, relaxed again, would add to a line's initial-state part, going by the potential at that atom in our DFT code's HSE06. The values don't include it.", "mean_lines_of_the_clean_stack": [{"line": "Si 2p", "layer": "Si₀.₇₅Ge₀.₂₅", "inner_atoms": 56, "of_which_a_hole_counts_in_the_mean": 1, "shift_eV": "the zero", "Si 2p binding energy from the valence edge of Si₀.₇₅Ge₀.₂₅, eV": {"HSE06": 99.41, "r²SCAN": 99.53, "PBEsol": 99.84}, "standard_deviation_of_their_initial_state_shifts_in_PBEsol_eV": 0.09, "slope_of_the_layer's_initial_state_shifts_along_z_in_PBEsol_eV_per_nm": -0.04, "part of the line that is screening by the other layers, in the continuum model, eV": 0.02}, {"line": "Si 2p", "layer": "amorphous SiO₂", "inner_atoms": 17, "of_which_a_hole_counts_in_the_mean": 3, "shift_eV": {"HSE06": 4.19, "r²SCAN": 4.3, "PBEsol": 3.9}, "Si 2p binding energy from the valence edge of Si₀.₇₅Ge₀.₂₅, eV": {"HSE06": 103.6, "r²SCAN": 103.83, "PBEsol": 103.75}, "standard_deviation_of_their_initial_state_shifts_in_PBEsol_eV": 0.22, "slope_of_the_layer's_initial_state_shifts_along_z_in_PBEsol_eV_per_nm": 0.67, "part of the line that is screening by the other layers, in the continuum model, eV": -0.24}, {"line": "O 1s", "layer": "amorphous SiO₂", "inner_atoms": 28, "of_which_a_hole_counts_in_the_mean": 3, "shift_eV": "the zero", "O 1s binding energy from the valence edge of Si₀.₇₅Ge₀.₂₅, eV": {"HSE06": 532.59, "r²SCAN": 532.88, "PBEsol": 533.03}, "standard_deviation_of_their_initial_state_shifts_in_PBEsol_eV": 0.15, "slope_of_the_layer's_initial_state_shifts_along_z_in_PBEsol_eV_per_nm": 0.67, "part of the line that is screening by the other layers, in the continuum model, eV": -0.24}], "the_same_atoms_in_the_clean_stack": [{"atom": "Si4", "place": "0.6 Å into the Si₀.₇₅Ge₀.₂₅ from interface 2", "bonds_angstrom": {"O161": 1.639, "O205": 1.653, "Si10": 2.368, "Si15": 2.379}, "iao_charge": 1.08, "Si 2p shift, eV": {"HSE06": 2.01, "r²SCAN": 2.04, "PBEsol": 1.81}, "parts_of_PBEsol's_shift_eV": {"initial_state": 1.13, "final_state": 0.68}}, {"atom": "Si3", "place": "0.6 Å into the Si₀.₇₅Ge₀.₂₅ from interface 2", "bonds_angstrom": {"O160": 1.649, "O205": 1.651, "Si11": 2.351, "Si12": 2.391}, "iao_charge": 1.08, "Si 2p shift, eV": {"HSE06": 2.05, "r²SCAN": 2.08, "PBEsol": 1.84}, "parts_of_PBEsol's_shift_eV": {"initial_state": 1.17, "final_state": 0.67}}, {"atom": "O151", "place": "3.0 Å into the amorphous SiO₂ from interface 2", "bonds_angstrom": {"Si130": 1.619, "Si112": 1.637}, "bond_angles_degrees": [133], "iao_charge": -0.92, "O 1s shift, eV": {"HSE06": -0.2, "r²SCAN": -0.2, "PBEsol": -0.19}, "parts_of_PBEsol's_shift_eV": {"initial_state": -0.03, "final_state": -0.16}}], "with_the_defect": [{"charge": "0", "net_spin_moment_mu_B": 0, "Fermi levels at which our DFT code's HSE06 has it lowest of the charges that stayed at the defect, in eV over the valence edge of Si₀.₇₅Ge₀.₂₅ where that layer comes nearest, in a gap of 0.91 eV": [0.0, 0.91], "place": "0.2 Å into the Si₀.₇₅Ge₀.₂₅ from interface 2", "atoms_with_a_hole": [{"atom": "Si4", "which": "1.4 Å from the defect's centre", "place": "0.6 Å into the Si₀.₇₅Ge₀.₂₅ from interface 2", "bonds_angstrom": {"O161": 1.666, "Si10": 2.389, "Si15": 2.402}, "bond_angles_degrees": [106, 107, 109], "iao_charge": 0.56, "Si 2p shift, eV": {"HSE06": 1.34, "r²SCAN": 1.31, "PBEsol": 1.17}, "parts_of_PBEsol's_shift_eV": {"initial_state": 1.04, "final_state": 0.13}, "change_eV": {"HSE06": -0.67, "r²SCAN": -0.73, "PBEsol": -0.64}, "parts_of_PBEsol's_change_eV": {"initial_state": -0.09, "final_state": -0.55}, "size_check_eV": 0.0}, {"atom": "Si3", "which": "1.4 Å from the defect's centre", "place": "0.6 Å into the Si₀.₇₅Ge₀.₂₅ from interface 2", "bonds_angstrom": {"O160": 1.679, "Si11": 2.373, "Si12": 2.408}, "bond_angles_degrees": [104, 107, 111], "iao_charge": 0.55, "Si 2p shift, eV": {"HSE06": 1.38, "r²SCAN": 1.35, "PBEsol": 1.2}, "parts_of_PBEsol's_shift_eV": {"initial_state": 1.08, "final_state": 0.12}, "change_eV": {"HSE06": -0.67, "r²SCAN": -0.73, "PBEsol": -0.64}, "parts_of_PBEsol's_change_eV": {"initial_state": -0.09, "final_state": -0.55}, "size_check_eV": 0.0}, {"atom": "O151", "which": "3.1 Å from the defect's centre", "place": "2.9 Å into the amorphous SiO₂ from interface 2", "bonds_angstrom": {"Si130": 1.625, "Si112": 1.642}, "bond_angles_degrees": [132], "iao_charge": -0.92, "O 1s shift, eV": {"HSE06": -0.15, "r²SCAN": -0.17, "PBEsol": -0.16}, "parts_of_PBEsol's_shift_eV": {"initial_state": 0.07, "final_state": -0.23}, "change_eV": {"HSE06": 0.05, "r²SCAN": 0.04, "PBEsol": 0.03}, "parts_of_PBEsol's_change_eV": {"initial_state": 0.1, "final_state": -0.07}, "size_check_eV": 0.0}], "near_atoms_angstrom": {"Si4": [0.97, 0.96, 0.43], "Si3": [-1.01, -0.96, 0.39], "O161": [1.64, 1.72, -0.89], "O160": [-1.87, -1.58, -0.91], "O151": [-0.12, 0.03, -3.11], "Si12": [0.03, -2.72, 1.67], "Si10": [-0.02, 2.66, 1.79], "Si11": [-2.68, 0.01, 1.77], "Si15": [2.72, -0.01, 1.76], "O167": [2.02, -1.56, -2.65], "Si20": [1.4, -1.42, 3.12], "Si19": [-1.37, 1.34, 3.2], "O154": [-2.41, 2.85, -0.33], "O199": [-2.29, 1.58, -2.65], "O175": [2.45, -3.0, -0.48], "Si130": [1.18, -0.72, -3.75], "Si112": [-1.2, 1.08, -3.75]}, "PBEsol's initial-state changes of the near atoms' lines, with no hole, eV": {"Si4 2p": -0.09, "Si3 2p": -0.09, "O161 1s": 0.02, "O160 1s": 0.0, "O151 1s": 0.1, "Si12 2p": 0.07, "Si10 2p": 0.08, "Si11 2p": 0.11, "Si15 2p": 0.1, "O167 1s": 0.04, "Si20 2p": -0.06, "Si19 2p": -0.05, "O154 1s": 0.01, "O199 1s": 0.05, "O175 1s": 0.0, "Si130 2p": 0.04, "Si112 2p": 0.06}}], "agreement_of_the_functionals_on_the_changes": {"margin": 0.1, "all methods": {"on_each_atom's_sign": {"agree": 2, "disagree": 0, "too_close_to_tell": 1}, "on_each_pair's_order": {"agree": 2, "disagree": 0, "too_close_to_tell": 1}}, "r²SCAN against HSE06": {"on_each_atom's_sign": {"agree": 2, "disagree": 0, "too_close_to_tell": 1}, "on_each_pair's_order": {"agree": 2, "disagree": 0, "too_close_to_tell": 1}, "mean_difference": -0.0433, "mean_absolute_difference_as_percent_of_the_mean_size": 9.4, "mean_absolute_difference_in_changes_between_atoms_as_percent_of_their_mean_size": 6.9}, "PBEsol against HSE06": {"on_each_atom's_sign": {"agree": 2, "disagree": 0, "too_close_to_tell": 1}, "on_each_pair's_order": {"agree": 2, "disagree": 0, "too_close_to_tell": 1}, "mean_difference": 0.0133, "mean_absolute_difference_as_percent_of_the_mean_size": 5.8, "mean_absolute_difference_in_changes_between_atoms_as_percent_of_their_mean_size": 6.9}}, "median minutes for one hole on 32 CPUs, with each functional starting from the last one's orbitals": {"PBEsol": 3.9, "r²SCAN": 4.5, "HSE06": 22.6}, "run_times": ["single points of the ground state in VASP, in PBEsol, then r²SCAN, then HSE06, 2 runs (207 to 208 atoms): 2,352 to 2,430 s each on 32 vCPUs (AMD EPYC).", "single points with a core hole in VASP, in PBEsol, then r²SCAN, then HSE06, 13 runs (207 to 208 atoms): 1,120 to 3,462 s each on 32 vCPUs (AMD EPYC, Intel Xeon)."]}